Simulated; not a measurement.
{"material": "amorphous Al₅₄Y₂₄Si₂₂ oxide", "nominal_atomic_percent": {"Al": 20.69, "O": 61.69, "Si": 8.43, "Y": 9.2}, "how_its_cells_were_made": "The learned potential PET-MAD-S 1.6 cooled 6 melts of about 100 atoms (starting temperature 4000 to 4400 K) at 88 to 96 K/ps, with its pressure corrected to DFT's, to 45% of their starting temperature, and then to 300 K in a few ps. VASP, in r²SCAN+rVV10 without spin, then relaxed each glass's atoms and volume at 0 K. Springs kept the hot anions from pairing. So fast a quench leaves more disorder than a real glass has, and the composition may really crystallise or unmix.", "cell": "Number 5 of 6. One cell's values scatter about the glass's.", "atoms_in_the_cell": {"Al": 21, "O": 61, "Si": 8, "Y": 9}, "structure": {"method": "A learned potential's quench, last relaxed in r²SCAN+rVV10 by our DFT code.", "cubic_cell_side_angstrom": 10.552, "positions_angstrom": {"Al": [[9.74, 4.23, 6.59], [2.72, 7.44, 7.16], [4.34, 2.35, 4.81], [4.45, 3.31, 10.13], [2.98, 6.38, 0.42], [1.98, 0.74, 9.48], [5.85, 7.45, 5.77], [1.61, 8.55, 9.47], [3.74, 4.88, 5.46], [2.35, 8.76, 2.34], [7.96, 5.83, 2.45], [6.1, 6.68, 0.22], [4.5, 9.34, 0.16], [8.76, 0.98, 2.29], [7.11, 5.2, 5.27], [3.07, 2.77, 7.85], [0.64, 0.13, 4.07], [0.12, 6.89, 0.87], [3.33, 5.28, 8.56], [9.75, 9.44, 10.23], [0.45, 4.56, 9.31]], "O": [[0.6, 6.7, 3.16], [2.05, 3.11, 2.74], [7.58, 6.76, 5.8], [1.81, 7.82, 0.89], [2.32, 5.34, 4.5], [7.93, 9.9, 2.57], [10.41, 7.71, 9.71], [9.17, 0.78, 0.49], [4.62, 3.79, 8.28], [4.54, 7.51, 0.3], [4.36, 8.17, 6.84], [1.1, 5.47, 0.17], [7.64, 0.44, 5.67], [7.14, 7.99, 0.85], [9.73, 8.57, 1.31], [1.97, 4.1, 8.47], [3.36, 5.81, 6.91], [1.22, 1.68, 0.34], [1.42, 7.34, 5.85], [4.21, 1.15, 3.6], [6.06, 8.64, 4.5], [4.14, 3.15, 1.39], [1.69, 8.84, 7.6], [3.45, 1.94, 9.53], [9.41, 5.71, 1.51], [7.29, 1.76, 2.88], [9.73, 2.7, 1.88], [9.69, 0.93, 3.76], [8.29, 9.41, 9.33], [6.53, 5.49, 1.47], [1.47, 10.29, 2.6], [2.95, 9.84, 9.95], [5.58, 0.18, 0.82], [0.63, 10.12, 9.61], [6.24, 2.96, 10.37], [9.94, 3.19, 9.79], [3.84, 9.54, 1.89], [7.88, 4.09, 6.45], [9.91, 5.2, 8.04], [2.82, 7.94, 3.78], [1.8, 1.46, 7.8], [5.15, 0.17, 6.77], [10.1, 2.47, 6.71], [5.41, 9.53, 9.11], [3.97, 5.07, 10.19], [8.19, 7.41, 3.19], [0.16, 9.17, 4.79], [6.75, 8.59, 7.09], [5.39, 5.69, 5.43], [9.97, 4.24, 4.85], [10.45, 10.42, 6.89], [1.44, 1.16, 5.23], [5.97, 2.33, 5.51], [9.64, 8.06, 6.77], [6.93, 1.72, 7.94], [7.53, 4.56, 3.67], [4.41, 3.89, 3.79], [3.11, 5.56, 2.02], [6.8, 6.07, 9.23], [3.42, 3.15, 6.08], [2.62, 6.99, 9.0]], "Si": [[8.23, 8.44, 1.93], [6.45, 1.13, 6.51], [0.45, 8.86, 6.43], [1.75, 6.86, 4.29], [3.32, 4.08, 2.53], [10.22, 2.16, 0.43], [0.64, 1.27, 6.63], [5.36, 9.28, 7.54]], "Y": [[2.96, 1.15, 1.75], [6.24, 3.41, 2.05], [7.0, 0.53, 9.82], [5.66, 10.18, 3.05], [0.33, 4.51, 2.94], [6.85, 3.98, 8.49], [8.47, 7.38, 8.37], [8.44, 2.43, 4.77], [8.31, 8.84, 5.12]]}}, "density": {"method": "The volume that VASP's r²SCAN+rVV10 gave after the learned potential's quench.", "known_error": "It was 4% from the measured density (root mean square) in 45 oxide glasses and dense films.", "g_per_cm3": 3.63}, "thermal_conductivity": {"method": "Calculated by the harmonic theory of Allen and Feldman, in r²SCAN+rVV10 without spin, by our plane-wave PAW DFT code. That relaxed the cell's atoms again at its volume, to 0.003 eV/Å, and found its force constants by perturbation theory, at 500 eV and Γ. They were interpolated to 4×4×4 wavevectors, with the long-ranged forces of the Born charges. A mode's diffusivity sums its couplings to the others by the heat flux, and we gave that sum's delta function a Gaussian's standard deviation of 1.4 meV, which is four spacings of the lower half of the modes. The modes have Bose–Einstein statistics, and the structure is frozen at every temperature. Anharmonicity, the long free paths of sound waves, any electrons' heat and a film's interfaces are left out.", "known_error": "It usually reads low, and it failed its check on films. For about 55 bulk oxide glasses at room temperature, it gave a median 0.8 of the measured value, and 0.65 to 1.1 for eight in ten. About a quarter of those were measured as diffusivities, which we multiplied by our own heat capacities. For 19 oxide and nitride films the median was 0.8 too, but that range was 0.5 to 1.6, and it predicted the changes between one laboratory's films no better than assuming none. In–Zn and In–Ga–Zn oxides read 0.45 to 0.75, and no oxide of Hf or Zr could be checked. Other temperatures are nearly unchecked, and the cold values can be much lower still, as Si₃N₄'s was at 100 K.", "at_300_k_w_per_m_k": 1.02, "along_x_y_and_z_at_300_k_w_per_m_k": [0.884, 1.13, 1.05], "by_temperature_w_per_m_k": {"100 K": 0.43, "150 K": 0.644, "200 K": 0.808, "250 K": 0.93, "300 K": 1.02, "400 K": 1.14, "500 K": 1.2, "600 K": 1.25}}, "dielectric_response": {"method": "Perturbation theory in r²SCAN+rVV10 by our DFT code, on a shifted 2×2×2 mesh, with the ions' part from the harmonic modes at Γ. One soft mode can dominate that part in a cell.", "known_error": "These weren't themselves checked against measurements. In 356 oxide cells both constants were a median 2% above those of a method in VASP, whose static constant erred by about 25% against measured oxides. That one was 1.6 to 1.8 times too high for five of nine films with much La or Zr, and only 0.4 to 0.6 of the four highest measured constants, those of Nb₂O₅, SrTa₂O₆, LaLuO₃ and a bismuth borate.", "electronic_dielectric_constant": 2.99, "static_dielectric_constant": 9.98, "mean_born_charges_e": {"Al": 2.79, "O": -1.91, "Si": 3.16, "Y": 3.65}}, "run_times": ["r²SCAN+rVV10 relaxation, perturbation theory with a field and Allen–Feldman sums in our DFT code (99 atoms): 388 s on 16 vCPUs (AMD EPYC)."]}